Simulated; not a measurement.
{"formula": "Hg3Se2Br2", "space_group": "C2/m", "property": "the gap and the moments in a hybrid functional", "method": {"name": "a hybrid functional, starting from the crystal as relaxed in r²SCAN+rVV10", "program": "dft", "settings": {"hybrid": "r2SCAN0"}, "run_in": "r²SCAN0", "as_run": ["The DFT code calculated the crystal as relaxed in r²SCAN+rVV10, with no atom moved, in r²SCAN0, which has 25% exact exchange at every range, with the rest of exchange and correlation from r²SCAN."], "in_general": "Bands and any moments are made self-consistent in the hybrid from the ground state's magnetic order, with atoms held and without spin–orbit coupling. The less a crystal screens, the more exact exchange it needs. In our tests against 125 nonmagnetic solids' measured gaps, HSE06 was mostly nearer where PBE0 gave under 5 eV, which averaged 0.5 too wide. PBE0 was nearer above. Beyond 6.5 eV both fell short. The DFT code gives the levels and the moments, and our own scripts find the band edges among them."}, "notes": ["The DFT code calculated the crystal as relaxed in r²SCAN+rVV10, with no atom moved, in r²SCAN0, which has 25% exact exchange at every range, with the rest of exchange and correlation from r²SCAN."], "structure": {"cell": {"a": 17.515, "b": 9.339, "c": 9.889, "beta": 90.53}, "sites": [["Hg", "4e", 0.25, 0.25, 0], ["Hg", "4g", 0, 0.2382, 0], ["Hg", "4i", 0.2262, 0, 0.2842], ["Hg", "4i", 0.4723, 0, 0.7263], ["Hg", "8j", 0.1231, 0.224, 0.7044], ["Se", "8j", 0.0202, 0.232, 0.2535], ["Se", "8j", 0.2334, 0.268, 0.2538], ["Br", "4i", 0.1173, 0, 0.5057], ["Br", "4i", 0.1272, 0, 0.9764], ["Br", "4i", 0.3762, 0, 0.4718], ["Br", "4i", 0.3768, 0, 0.0259]], "relaxed_in": "r²SCAN+rVV10", "starting_structure": "a measured one from the Crystallography Open Database"}, "values": {"band_gap_by_r²SCAN0_in_eV": 3.24}, "notes_on_the_results": {"notes": ["Band gap (r²SCAN0): 3.24 eV, indirect, from the zone-boundary point k = (1, 0, 0) to Γ. The least direct gap is 3.37 eV, at Γ. r²SCAN+rVV10's own gap is 1.75 eV, and its least direct gap is 1.85 eV. Here k is in the reciprocal axes of the conventional cell."]}, "run_times": {"this_calculation": ["r²SCAN0 single point with band energies (28 atoms, 15 k-points, bands at 5 k-points): 55 s on 32 vCPUs (AMD EPYC)."]}}